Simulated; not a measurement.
{"formula": "CuTiF6", "space_group": "C2/c", "property": "effective masses", "method": {"name": "r²SCAN without spin–orbit coupling or phonons, as the bare bands' conductivity masses, averaged over each edge's carriers at 300 K", "program": "The DFT code and BoltzTraP2 26.3.1"}, "notes": ["A carrier's mass is the harmonic mean over directions.", "The distance to the next band is the least at one k-point, among the states within 0.1 eV of the edge.", "The moments are held in their order, which a real crystal may have lost at 300 K. Another order, even of nearly the same energy, can halve or double a heavy mass.", "Values are capped at 50 mₑ. A heavier mass is only rough, and the interpolation's noise can make it far too light.", "Coordinates of k are in the reciprocal axes of the conventional cell.", "The remaining notes are on the crystal's structure and ground state.", "r²SCAN can choose the wrong magnetic order, or give one to a crystal that really has none."], "caution": "Some of these results are doubtful; see the notes after them.", "values": {"electron_mass_mₑ": 20, "electron_masses_by_direction_mₑ": {"along b": 9.9, "at 12° from the normal to the bc plane": 28, "at 12° from c": "over 50"}, "electron_density_of_states_mass_mₑ": 13, "effective_density_of_conduction_states_at_300_K_per_cm3": 1.2e+21, "conduction_bottom_at": "zone-boundary point k = (0, 0, 0.5)", "distance_to_the_next_conduction_band_of_its_spin_eV": 1.45, "hole_mass_mₑ": 31, "hole_masses_by_direction_mₑ": {"at 3° from a": 12, "at 3° from the normal to the ab plane": "over 50", "along b": "over 50"}, "hole_density_of_states_mass_mₑ": 20, "effective_density_of_valence_states_at_300_K_per_cm3": 2.3e+21, "valence_top_at": "zone-boundary point k = (0.5, 0.5, 0)", "distance_to_the_next_valence_band_of_its_spin_eV": 0.8}, "structure": {"cell": {"a": 4.962, "b": 8.457, "c": 9.263, "beta": 94.75}, "sites": [["Cu", "4e", 0, 0.3263, 0.25], ["Ti", "4a", 0, 0, 0], ["F", "8f", 0.1273, 0.1626, 0.3814], ["F", "8f", 0.1573, 0.1466, 0.8879], ["F", "8f", 0.1767, 0.484, 0.3759]], "relaxed_in": "r²SCAN", "starting_structure": "a calculated one from the Alexandria database"}, "ground_state": {"method": "r²SCAN", "program": "dft", "energy_above_hull_meV_per_atom": 10, "magnetic_order": "antiferromagnetic", "kind_of_order_is_decided_in_this_method": false}, "notes_on_the_results": {"notes": ["Electrons, whose edge lies at the zone-boundary point k = (0, 0, 0.5): 9.93 mₑ along b, 28.1 at 12° from the normal to the bc plane and 62 at 12° from c, with a harmonic mean of 19.7. Their density-of-states mass, with all bands and valleys, is 13.0 mₑ. At the edge's own wavevector, the next band of its spin lies 1.67 eV higher. Among the states within 0.1 eV of the edge, that vertical distance falls to about 1.45 eV.", "Holes, whose edge lies at the zone-boundary point k = (0.5, 0.5, 0): 11.5 mₑ at 3° from a, 180 at 3° from the normal to the ab plane and 340 along b, with a harmonic mean of 31.3. Their density-of-states mass, with all bands and valleys, is 20.4 mₑ. At the edge's own wavevector, the next band of its spin lies 0.86 eV lower. Among the states within 0.1 eV of the edge, that vertical distance falls to about 0.80 eV.", "The gap of these bands, 1.22 eV, is well under HSE06's, 4.60, but HSE06 can overstate the gaps of such compounds, so either may be the nearer.", "The remaining notes are on the crystal's structure and ground state.", "The crystal's relaxation began in space group P-31c with 16 atoms in the primitive cell, and didn't keep that symmetry.", "The crystal lies 10 meV per atom above another structure of this formula, one from the Materials Project in space group P-1.", "Against the structure on which the magnetic orders were first compared, the lowest one's relaxation strains the crystal by up to 5.2% and shifts atoms by up to 0.11 Å.", "Without a U, the gap in r²SCAN of a compound with moments on an open d shell can be several times too narrow."], "on_the_method": {"known_error": "We have no test on magnets or on bands as narrow as its electrons' and holes', whose masses depend strongly on the functional, and whose real carriers often hop as small polarons."}}, "run_times": {"this_property": ["r²SCAN single point with band energies, 4 runs (16 atoms, 192 k-points, spin-polarised): from 25 s (bands at 47 k-points) to 88 s (bands at 320 k-points) on 16 vCPUs (AMD EPYC), summing to 3.5 min.", "BoltzTraP2, band interpolation and Boltzmann transport (16 atoms, 4 bands, 95 irreducible k-points): 4 s on 4 vCPUs (AMD EPYC).", "Together these used 56 vCPU-minutes."]}}